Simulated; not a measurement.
{"formula": "CaMgGe2O6", "space_group": "C2/c", "property": "point defect", "of": {"defect": "Ca on Mg's site"}, "method": {"name": "r²SCAN supercell at one k-point, searched from several starting structures in PBEsol, relaxed in VASP, given its energies by single points in our DFT code, corrected for its size, and set against HSE06's band edges", "program": "VASP 6.6.1 for the supercells' structures, with our DFT code for their energies, our DFT code for the band edges and the permittivity, and pydefect 0.10.1 for the correction", "known_error": "This sort of defect wasn't checked systematically, but donors' levels deeper than 0.1 eV were 0.4 eV from measured ones on average, and anion vacancies' 0.6 eV; formation energies were 0.5 eV off for Schottky and Frenkel pairs, nearly all in halides, and a like calculation of neutral oxygen vacancies was 0.8 eV off. All those tests but the oxygen vacancies' had VASP's energies for the supercells, and not our DFT code's. The cells weren't relaxed again in our DFT code, which would usually change the energies only slightly."}, "notes": ["Charges from +4 to −2 were calculated, in a supercell of 80 atoms whose images lie 10.1 Å apart. There, at one mean-value k-point, away from Γ, VASP relaxed 21 defect structures with PBEsol, and then, with r²SCAN, the best at each charge that the defect held. A relaxation stops, often at its first step in the second functional, once it is predicted to gain under 4 meV more in the first or 8 meV in the second, and that gain is counted. One that runs out of steps may have up to 50 meV left. The size correction (after Kumagai and Oba) uses a static permittivity of 8.4 to 9.5 by axis.", "O₂ is taken as no richer than at 1000 K and 1 bar, and all else is at 0 K.", "An electron that might trap itself beside it wasn't sought. Only the nearest neighbours are listed, so longer bonds may be left out. HSE06 often makes so wide a gap too narrow, by a few tenths of an eV or, in the widest, by over 2 eV, so levels may lie further from one edge or both than is given, and one just inside the true gap may be missed. The edges' error also passes into the formation energies of charged states, and of those with a shallow or localised carrier.", "The remaining notes are on the crystal's structure and ground state.", "The gap in r²SCAN is typically 20 to 30% too narrow, by our tests."], "caution": "Some of these results are doubtful; see the notes after them.", "structure": {"cell": {"a": 10.124, "b": 8.95, "c": 5.432, "beta": 105.28}, "sites": [["Ca", "4e", 0, 0.1949, 0.25], ["Mg", "4e", 0, 0.5886, 0.25], ["Ge", "8f", 0.2156, 0.0991, 0.7727], ["O", "8f", 0.1081, 0.4089, 0.1333], ["O", "8f", 0.1355, 0.2633, 0.6591], ["O", "8f", 0.1411, 0.0286, 0.0144]], "relaxed_in": "r²SCAN", "starting_structure": "a calculated one from the Materials Cloud three-dimensional crystals database, as copied in the data set Massive Atomic Diversity"}, "values": {"host_band_gap_eV": 5.17, "stable_charges": [0], "transition_levels": [], "formation_energy_with_fermi_level_at_valence_band_top_eV": {"0": 0.41}, "formation_energy_with_fermi_level_in_mid_gap_eV": 0.41, "growth_for_these_energies": {"favours_the_defect": "most", "chemical_potentials_from_elements_at_0_K_eV": {"Ca": -4.08, "Mg": -3.36}, "in_equilibrium_with": ["solid CaGeO₃ from the Materials Project"]}, "opposite_growth": {"chemical_potentials_from_elements_at_0_K_eV": {"Ca": -4.58, "Mg": -3.45}, "in_equilibrium_with": ["solid MgGeO₃ from the Materials Project"], "adds_to_formation_energy_eV": 0.41}}, "ground_state": {"method": "r²SCAN", "program": "our DFT code", "energy_above_hull_meV_per_atom": 0, "magnetic_order": "none"}, "notes_on_the_results": {"notes": ["Aligned by the mean electrostatic potential, HSE06's valence-band top lies 0.80 eV below r²SCAN's, and its conduction-band bottom 0.31 eV above r²SCAN's, whose gap is 4.07 eV with the supercell's settings. Unless it is said below, a deep level stays put while those edges move, so its depth changes by that edge's shift.", "The formation energies and levels are from single points in our DFT code with r²SCAN, at the same k-point, on the structures that VASP relaxed: the perfect cell's and the defect's at charges of +4, +3, +2 and 0, and also as the trapped hole distorts it. The elements' energies are our DFT code's too, as the chemical potentials are. The structures, the spins, the orbitals that decide which states count and the relaxation that follows a capture are VASP's. So are r²SCAN's own gap and band edges above, and the energy by which the perfect crystal traps a carrier, which therefore compares only roughly with the energies here.", "At a charge of 0, it has 6 O at 2.23 to 2.29 Å, where Mg had 6 O at 2.06 to 2.13 Å. At a charge of +1 the defect has the localised hole. It is shared by two O, which close from 2.85 to 2.40 Å and hold 63% and 25% of its orbital.", "The following capture's numbers are only for information, and aren't settled, since the energy of one of its two charges isn't. At a charge of +1 the defect can capture an electron from the conduction-band bottom, which frees 4.42 eV. The atoms then move, by 2.8 amu^½ Å in mass-weighted distance, and give 1.47 eV to phonons, so the emission peaks at 2.95 eV. Of that relaxation, 0.36 eV is the correction for the cell's size, mostly for the ions' polarisation beyond it. The motion and its forces are only those within the cell. By the forces that set off that motion, the phonons' mean energy is 59 meV, and so the Huang–Rhys factor is 25. That makes the band 0.70 eV wide at half its height in the cold, and 0.77 eV at 300 K. The two states' parabolas cross 1.5 eV up, which is the classical barrier to capture without light. Any error in HSE06's gap passes into these energies.", "A hole traps itself beside it by 0.79 eV, and in the perfect crystal by 0.79 eV, both by VASP, so the defect hardly binds it, and the energy and levels at a charge of +1 aren't counted.", "These numbers aren't settled, and are only for information. A localised carrier's energy is from an orbital of the distorted cell without it, and moves with its band edge from r²SCAN to HSE06. Counted from the valence-band top, the runs put the level (+1/0) at 0.75 eV.", "At one or more charges, the potentials at the distant atoms, on which the correction for the supercell's size is aligned, disagree among themselves. So that correction is unusually uncertain there, and the values that it's likeliest to spoil aren't given."]}, "run_times": {"this_property": ["Our DFT code, r²SCAN single point, 7 runs: from 13 s (20 atoms, 48 k-points) to 38 s (80 atoms, 1 k-point, spin-polarised, charged cell) on 4 vCPUs, summing to 2.6 min.", "Our DFT code, HSE06 single point with band energies (20 atoms, 30 k-points, bands at 1 k-point): 58 s on 16 vCPUs (AMD EPYC).", "Our DFT code, r²SCAN single point with band energies, 2 runs (20 atoms, 90 k-points): 15 s (bands at 14 k-points) and 18 s (bands at 4 k-points) on 4 vCPUs.", "Our DFT code, r²SCAN DFPT Γ-point phonons, permittivity and Born charges with their ground state (20 atoms, 48 k-points, further k-points of its own for the field's response): 53 s on 16 vCPUs (Intel Xeon).", "pydefect, finite-size charge corrections, 28 runs: 2 to 3 s each on 4 vCPUs, summing to 65 s.", "Its runs, timed or not, include those on the perfect crystal, and any on an element, but not those behind its hull of competing phases."]}}